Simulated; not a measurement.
{"formula": "TlS", "space_group": "I4/mcm", "property": "effective masses", "method": {"name": "r²SCAN+rVV10 without spin–orbit coupling or phonons, as the bare bands' conductivity masses, averaged over each edge's carriers at 300 K", "program": "The DFT code and BoltzTraP2 26.3.1"}, "notes": ["A carrier's mass is the harmonic mean over directions.", "The distance to the next band is the least at one k-point, among the states within 0.1 eV of the edge.", "Spin–orbit coupling on its heavy atoms can change the masses markedly.", "Coordinates of k are in the reciprocal axes of the conventional cell.", "The remaining notes are on the crystal's structure and ground state.", "Without spin–orbit coupling, a narrow gap in r²SCAN+rVV10 of a compound of Sb, Te, Hg or Tl can be too wide as well as too narrow."], "caution": "Some of these results are doubtful; see the notes after them.", "structure": {"cell": {"a": 7.761, "c": 6.855}, "sites": [["Tl", "4a", 0, 0, 0.25], ["Tl", "4b", 0, 0.5, 0.25], ["S", "8h", 0.1745, 0.6745, 0]], "relaxed_in": "r²SCAN+rVV10", "starting_structure": "a measured one from the Crystallography Open Database"}, "values": {"electron_mass_mₑ": 0.33, "electron_masses_by_direction_mₑ": {"in the ab plane": 0.39, "along c": 0.25}, "electron_density_of_states_mass_mₑ": 0.84, "effective_density_of_conduction_states_at_300_K_per_cm3": 1.9e+19, "conduction_bottom_at": "near k = (0.5, 0.5, 0.26)", "distance_to_the_next_conduction_band_eV": 1.18, "hole_mass_mₑ": 0.54, "hole_masses_by_direction_mₑ": {"in the ab plane": 0.43, "along c": 1.1}, "hole_density_of_states_mass_mₑ": 0.57, "effective_density_of_valence_states_at_300_K_per_cm3": 1.1e+19, "valence_top_at": "zone-boundary point k = (1, 0, 0)", "distance_to_the_next_valence_band_eV": 1.2}, "measured": ["Measured: electron mass 0.07 m_e (tetragonal).", "Measured: hole mass 0.11 m_e (tetragonal, density-of-states)."], "ground_state": {"method": "r²SCAN+rVV10", "program": "dft", "energy_above_hull_meV_per_atom": 0, "magnetic_order": "none"}, "notes_on_the_results": {"notes": ["The gap of these bands, 0.60 eV, is well under HSE06's with spin–orbit coupling, 1.04, so a light band's mass is probably too light."], "on_the_method": {"known_error": "These bands' gap is far from HSE06's, which our tests don't cover, and a light band's mass can then be off by a factor of two or more."}}, "run_times": {"this_property": ["r²SCAN+rVV10 single point with band energies (8 atoms, 5×5×5 k-mesh, bands at 36 k-points): 6 s on 4 vCPUs (AMD EPYC).", "r²SCAN+rVV10 single point with band energies, 5 runs (8 atoms, 5×5×5 k-mesh): from 5 s (bands at 215 k-points) to 9 s (bands at 320 k-points) on 16 vCPUs (AMD EPYC), summing to 34 s.", "BoltzTraP2, band interpolation and Boltzmann transport (8 atoms, 2 bands, 626 irreducible k-points): 12 s on 4 vCPUs (Intel Xeon).", "Together these used 10 vCPU-minutes."]}}